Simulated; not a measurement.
{"formula": "Hf4FeNiP2", "space_group": "Pm", "property": "electric field gradients and quadrupole couplings", "method": {"name": "r²SCAN", "program": "our DFT code", "known_error": "In our tests on 74 crystals, none a known magnet or with a U, 83 quadrupole couplings lay typically 10% from the measured ones, but small ones can be far off, and in four salts with nearly degenerate d orbitals Fe's Mössbauer splittings were mostly 1.6 to 3 times too large."}, "notes": ["The gradients are for atoms at rest. Vzz is the tensor's principal value of largest size. A coupling is the size of eQVzz/h, for the isotope's tabulated quadrupole moment Q (Stone, IAEA, INDC(NDS)-0833, 2021). A site's number counts its element's sites in the structure's order.", "Spin–orbit coupling is left out, which can move the gradients at and beside Hf. In our tests it moved some heavy elements' by next to nothing, and Bi's in Bi₂Se₃ by over half.", "The gradient at Ni is less sure than the known error says. In our repeats of gradients over 0.3 × 10²¹ V/m² that passed our other checks, our DFT code's and VASP's sizes differed by over a quarter at 17 of 48 sites of Ni and 12 of 44 of Ir, against 4% of all others.", "The gradients are those of the magnetic state, whose order, uneven filling of the orbitals or slight distortion can give a site a gradient or an asymmetry that the structure's symmetry forbids. Where it makes a site's atoms differ, the largest is given. An NQR line leaves out the hyperfine field of that order, which would split it.", "The remaining notes are on the crystal's structure and ground state.", "r²SCAN puts the magnetic metals Cr, Fe and Co too low in energy beside many of their compounds, so one that has been made can seem unstable, most of all where that element is among its competing phases.", "r²SCAN can give a metal moments that are too large, or that the real one lacks, and can choose the wrong order."], "caution": "Some of these results are doubtful; see the notes after them.", "values": {"sites": {"Hf1": {"Vzz_1e21_V_per_m2": -12.7, "asymmetry": 0.33, "Vzz_axis": "towards a neighbouring Fe", "isotope": "177Hf", "quadrupole_coupling_size_MHz": 1034, "highest_NQR_line_MHz": 219}, "Hf2": {"Vzz_1e21_V_per_m2": -7.44, "asymmetry": 0.92, "Vzz_axis": "along b", "isotope": "177Hf", "quadrupole_coupling_size_MHz": 606, "highest_NQR_line_MHz": 118}, "Hf3": {"Vzz_1e21_V_per_m2": 8.16, "asymmetry": 0.53, "Vzz_axis": "towards a neighbouring P", "isotope": "177Hf", "quadrupole_coupling_size_MHz": 665, "highest_NQR_line_MHz": 138}, "Hf4": {"Vzz_1e21_V_per_m2": -6.79, "asymmetry": 0.8, "Vzz_axis": "at 87° to its shortest bond (to Fe)", "isotope": "177Hf", "quadrupole_coupling_size_MHz": 553, "highest_NQR_line_MHz": 110}, "Fe": {"Vzz_1e21_V_per_m2": 5.05, "asymmetry": 0.7}, "Ni": {"Vzz_1e21_V_per_m2": -3.1, "asymmetry": 0.87, "isotope": "61Ni", "quadrupole_coupling_size_MHz": 12.1, "highest_NQR_line_MHz": 6.79}, "P1": {"Vzz_1e21_V_per_m2": 0.95, "asymmetry": 0.84}, "P2": {"Vzz_1e21_V_per_m2": 0.82, "asymmetry": 0.71}}}, "structure": {"cell": {"a": 5.197, "b": 3.551, "c": 7.471, "beta": 109.24}, "sites": [["Hf", "1a", 0, 0, 0], ["Hf", "1a", 0.4881, 0, 0.4925], ["Hf", "1b", 0.0637, 0.5, 0.6437], ["Hf", "1b", 0.5575, 0.5, 0.1399], ["Fe", "1a", 0.4082, 0, 0.8586], ["Ni", "1b", 0.1352, 0.5, 0.2817], ["P", "1a", 0.9172, 0, 0.3575], ["P", "1b", 0.6414, 0.5, 0.7795]], "relaxed_in": "r²SCAN", "starting_structure": "a calculated one from the Open Quantum Materials Database"}, "ground_state": {"method": "r²SCAN", "program": "our DFT code", "energy_above_hull_meV_per_atom": 57, "magnetic_order": "antiferromagnetic", "kind_of_order_is_decided_in_this_method": false}, "notes_on_the_results": {"notes": ["At Fe, Ni, P1 and P2, a coarser mesh of k-points may change the gradient by up to a quarter, or by 0.04 × 10²¹ V/m² where it is small.", "Where the asymmetry is near 1, Vzz's sign and axis say little.", "The remaining notes are on the crystal's structure and ground state.", "The magnetic order is undecided, since the lowest states are too close to rank with confidence."]}, "run_times": {"this_property": ["Our DFT code, r²SCAN single point with electric field gradients, 2 runs (16 atoms, spin-polarised): 3.5 min (336 k-points) and 6.6 min (702 k-points) on 16 vCPUs (AMD EPYC)."]}}